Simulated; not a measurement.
{"formula": "CdMn2Cl6", "space_group": "P-31m", "property": "magnetocrystalline anisotropy and orbital moments", "method": {"name": "r²SCAN with spin–orbit coupling, in the projected form, by second variation", "program": "dft", "known_error": "On insulators with first-row d³ or high-spin d⁵ ions in our tests, it missed the measured anisotropy by up to 0.35 meV per magnetic atom. On eight of those in the DFT code, second variation missed by up to 0.13 meV, which was half of that crystal's measured value, and gave the wrong sign for one with a tiny anisotropy. r²SCAN has no unique form for spins that can tilt. On 60 random magnets with small cells, in the DFT code but with older PAW data and coarser k-meshes, the spin–orbit part in its multicollinear form, which we trust less, differed from the projected form's by a median of 21%, and had the other sign for 6. In the projected form, second variation came within 10% of self-consistent runs for 56 of the 58 of those that had both."}, "notes": ["These values belong to the calculated collinear order, which may well not be the real one, and another order would have others.", "The anisotropy is for 0 K, and includes the dipolar energy. We haven't tested the orbital moments against measurements.", "The remaining notes are on the crystal's structure and ground state.", "In our tests on five chlorides and bromides, the gap in r²SCAN with a U was up to 1.5 eV too narrow.", "r²SCAN+U+rVV10 can choose the wrong magnetic order, or give one to a crystal that really has none."], "caution": "Some of these results are doubtful; see the notes after them.", "structure": {"cell": {"a": 6.473, "c": 5.822}, "sites": [["Cd", "1a", 0, 0, 0], ["Mn", "2c", "1/3", "2/3", 0], ["Cl", "6k", 0.3431, 0, 0.2418]], "relaxed_in": "r²SCAN+U+rVV10 (U = 1.7 eV on Mn)", "starting_structure": "a calculated one, made by putting other elements into a structure from the Materials Project or the Crystallography Open Database and relaxing it with the learned potential PET-OMat"}, "values": {"anisotropy_constant_MJ_per_m3": -0.18, "anisotropy_energy_meV_per_magnetic_atom": -0.12, "easy_plane_at_right_angles_to": "c", "direction_is_clear_of_the_known_error": false, "orbital_moments_μB": {"spins along c": {"Mn": 0.005}, "spins along [1 −1 0]": {"Mn": 0.004}}}, "ground_state": {"method": "r²SCAN+U+rVV10", "program": "dft", "energy_above_hull_meV_per_atom": 4, "magnetic_order": "antiferromagnetic", "kind_of_order_is_decided_in_this_method": false}, "notes_on_the_results": {"notes": ["In the calculated order, spins are parallel out to 3.74 Å, and opposed in all of the Mn–Mn pairs at 5.82 Å and in none at 6.47 Å. The real crystal's pattern can be another.", "Spin–orbit coupling is added to the collinear state by second variation. In r²SCAN the spin moments within atomic spheres are Mn ±4.47, Cl ±0.06 μB. This calculation leaves out the U, so its moments and gap differ from the ground state's. Without spin–orbit coupling, and on a rough k-mesh, the gap is about 3.3 eV.", "The spins come out lying in the plane at right angles to c. Along c they cost 0.118 meV per magnetic atom more, so K = −0.178 MJ/m³. In our tests on insulators semilocal functionals have missed by as much as this K, so which direction is easiest is in some doubt.", "In meV per magnetic atom, the energy along [1 −1 0] less that along c is made of +0.005 from spin–orbit coupling in second variation and −0.123 from the dipolar fields between the atoms (without a sample's shape). Half the change in each element's spin–orbit energy is Cd −0.001, Mn +0.003, Cl +0.003. That splits what two elements cause together equally between them, and would add up to the first part if second order were exact.", "Orbital moments are means over a site's atoms, projected on orthogonalised (Löwdin) atomic orbitals, in second variation, and positive where parallel to the atom's spin.", "The dipolar part is summed over the spin density of the run without spin–orbit coupling. It leaves out each atom's field on itself, taking an atom to be all the points that lie nearest to it. With touching spheres as the atoms, it would be −0.121 meV per magnetic atom, in place of −0.123.", "In its projected form, r²SCAN sees the spin density only along the direction that is being tested, so a tilt of the spins away from that direction has no exchange field.", "The finest k-mesh has 256 points, with a smearing of 0.05 eV. The directions are compared by their free energies at that smearing. The PAW data and the cutoff, of 528 eV, are the defaults of the DFT code.", "The remaining notes are on the crystal's structure and ground state.", "The magnetic order is undecided, since the lowest states are too close to rank with confidence.", "The gap depends on the order: in r²SCAN+U+rVV10 and on the same k-points, another state, with a net moment of 10.0 μB per formula unit, has a gap that is 0.12 eV narrower."]}, "run_times": {"this_property": ["r²SCAN single point (18 atoms, 32 k-points, spin-polarised): 8 s on 4 vCPUs (Intel Xeon).", "NumPy and SciPy, dipolar sum over the spin density: 9 s on 4 vCPUs (Intel Xeon).", "r²SCAN single point with force-theorem magnetic anisotropy, continued from the converged state, 2 runs (18 atoms, 32 k-points, spin-polarised): 44 s and 1.8 min (256-point k-mesh for the non-self-consistent bands) on 4 vCPUs (Intel Xeon).", "Together these used 11 vCPU-minutes."]}}